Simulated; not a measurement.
{"formula": "CaPbIn2O6", "space_group": "R3", "property": "effective masses", "method": {"name": "r²SCAN without spin–orbit coupling or phonons, as the bare bands' conductivity masses, averaged over each edge's carriers at 300 K", "program": "The DFT code and BoltzTraP2 26.3.1", "known_error": "We have no test on bands as narrow as its holes', whose masses depend strongly on the functional, and whose real carriers often hop as small polarons, while in our tests the electrons' masses of 12 semiconductors were 8% off HSE06's."}, "notes": ["A carrier's mass is the harmonic mean over directions.", "The distance to the next band is the least at one k-point, among the states within 0.1 eV of the edge.", "Coordinates of k are in the reciprocal axes of the conventional cell.", "The remaining notes are on the crystal's structure and ground state.", "The gap of an oxide of Zn, Cd, In or tetravalent Sn in r²SCAN is often half the real one."], "caution": "Some of these results are doubtful; see the notes after them.", "structure": {"cell": {"a": 5.619, "c": 14.823}, "sites": [["Ca", "3a", 0, 0, 0], ["Pb", "3a", 0, 0, 0.4906], ["In", "3a", 0, 0, 0.2805], ["In", "3a", 0, 0, 0.7816], ["O", "9b", 0.0072, 0.3084, 0.8823], ["O", "9b", 0.0299, 0.7295, 0.3861]], "relaxed_in": "r²SCAN", "starting_structure": "a calculated one from the Alexandria database"}, "values": {"electron_mass_mₑ": 0.26, "electron_masses_by_direction_mₑ": {"in the ab plane": 0.25, "along c": 0.28}, "electron_density_of_states_mass_mₑ": 0.25, "effective_density_of_conduction_states_at_300_K_per_cm3": 3.1e+18, "conduction_bottom_at": "Γ", "distance_to_the_next_conduction_band_eV": 3.7, "hole_mass_mₑ": 7.4, "hole_masses_by_direction_mₑ": {"in the ab plane": 6.8, "along c": 9.0}, "hole_density_of_states_mass_mₑ": 18, "effective_density_of_valence_states_at_300_K_per_cm3": 1.9e+21, "valence_top_at": "near k = (0.27, 0.25, 0.27)", "distance_to_the_next_valence_band_eV": 0.0}, "ground_state": {"method": "r²SCAN", "program": "dft", "energy_above_hull_meV_per_atom": 25, "magnetic_order": "none"}, "notes_on_the_results": {"notes": ["HSE06 puts the valence top near k = (0.25, 0.25, 0), so the holes' masses may differ from these."]}, "run_times": {"this_property": ["r²SCAN single point with band energies, 4 runs (10 atoms, 4×4×4 k-mesh): from 10 s (bands at 1 k-point) to 20 s (bands at 74 k-points) on 4 vCPUs (Intel Xeon), summing to 62 s.", "r²SCAN single point with band energies, 3 runs (10 atoms, 4×4×4 k-mesh): from 6 s (bands at 305 k-points) to 20 s (bands at 320 k-points) on 16 vCPUs, summing to 39 s.", "BoltzTraP2, band interpolation and Boltzmann transport (10 atoms, 6 bands, 523 irreducible k-points): 34 s on 4 vCPUs (Intel Xeon).", "Together these used 17 vCPU-minutes."]}}